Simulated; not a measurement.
{"formula": "Nb3Co5", "space_group": "Cmmm", "property": "electric field gradients and quadrupole couplings", "method": {"name": "r²SCAN", "program": "dft", "known_error": "In our tests on 74 crystals, none a known magnet or with a U, 83 quadrupole couplings lay typically 10% from the measured ones, but small ones can be far off, and in four salts with nearly degenerate d orbitals Fe's Mössbauer splittings were mostly 1.6 to 3 times too large."}, "notes": ["The gradients are for atoms at rest. Vzz is the tensor's principal value of largest size. A coupling is the size of eQVzz/h, for the isotope's tabulated quadrupole moment Q (Stone, IAEA, INDC(NDS)-0833, 2021). A site's number counts its element's sites in the structure's order.", "The remaining notes are on the crystal's structure and ground state.", "r²SCAN puts the magnetic metals Cr, Fe and Co too low in energy beside many of their compounds, so one that has been made can seem unstable, most of all where that element is among its competing phases.", "r²SCAN can give a metal moments that are too large, or that the real one lacks, and can choose the wrong order."], "caution": "Some of these results are doubtful; see the notes after them.", "structure": {"cell": {"a": 6.392, "b": 7.974, "c": 4.251}, "sites": [["Nb", "2a", 0, 0, 0], ["Nb", "4j", 0, 0.2905, 0.5], ["Co", "2b", 0.5, 0, 0], ["Co", "4e", 0.25, 0.25, 0], ["Co", "4h", 0.2084, 0, 0.5]], "relaxed_in": "r²SCAN", "starting_structure": "a guess, made by putting other elements into a known structure and scaling its cell"}, "values": {"sites": {"Nb1": {"Vzz_1e21_V_per_m2": -7.78, "asymmetry": 0.63, "Vzz_axis": "along c", "isotope": "93Nb", "quadrupole_coupling_size_MHz": 60.2, "highest_NQR_line_MHz": 9.69}, "Nb2": {"Vzz_1e21_V_per_m2": -2.03, "asymmetry": 0.84, "Vzz_axis": "at 60° to its shortest bond (to Co)", "isotope": "93Nb", "quadrupole_coupling_size_MHz": 15.7, "highest_NQR_line_MHz": 2.46}, "Co1": {"Vzz_1e21_V_per_m2": -1.17, "asymmetry": 0.43, "isotope": "59Co", "quadrupole_coupling_size_MHz": 11.9, "highest_NQR_line_MHz": 2.5}, "Co2": {"Vzz_1e21_V_per_m2": 2.26, "asymmetry": 0.27, "isotope": "59Co", "quadrupole_coupling_size_MHz": 22.9, "highest_NQR_line_MHz": 4.87}, "Co3": {"Vzz_1e21_V_per_m2": -4.03, "asymmetry": 0.5, "isotope": "59Co", "quadrupole_coupling_size_MHz": 40.9, "highest_NQR_line_MHz": 8.53}}}, "ground_state": {"method": "r²SCAN", "program": "dft", "energy_above_hull_meV_per_atom": 65, "magnetic_order": "ferrimagnetic", "kind_of_order_is_decided_in_this_method": false}, "notes_on_the_results": {"notes": ["By Löwdin's projections, Nb1's d orbitals hold 4.55 electrons, and dxy + dx²−y² − (dxz + dyz)/2 − dz² is −0.10, with z along the axis of Vzz; Nb2's d orbitals hold 4.47 electrons, and dxy + dx²−y² − (dxz + dyz)/2 − dz² is −0.05, with z along the axis of Vzz. These counts move charge from anions to cations, so they compare only between sites with like neighbours, and to about 0.03 electron. A positive imbalance makes Vzz more positive, but uneven p orbitals, which aren't counted, often outweigh it.", "At Co1, Co2 and Co3, a coarser mesh of k-points may change the gradient by up to a quarter, or by 0.04 × 10²¹ V/m² where it is small.", "The gradients are those of the magnetic state, whose order, uneven filling of the orbitals or slight distortion can give a site a gradient or an asymmetry that the structure's symmetry forbids. Where it makes a site's atoms differ, the largest is given. Vzz runs from −4.03 to +3.97 at Co3. An NQR line leaves out the hyperfine field of that order, which would split it.", "Where the asymmetry is near 1, Vzz's sign and axis say little.", "The remaining notes are on the crystal's structure and ground state.", "The crystal's relaxation moved far from the starting structure.", "The magnetic order is undecided, since the lowest states are too close to rank with confidence.", "In its magnetic order, a distortion shifts atoms by up to 0.04 Å, which is averaged out in the structure that is given."]}, "run_times": {"this_property": ["r²SCAN single point with electric field gradients, 2 runs (8 atoms, spin-polarised): 2.6 min (1,800 k-points) and 4.3 min (3,840 k-points) on 16 vCPUs (AMD EPYC).", "r²SCAN single point (8 atoms, 768 k-points, spin-polarised): 85 s on 16 vCPUs (AMD EPYC).", "Together these used 2.2 vCPU-hours."]}}